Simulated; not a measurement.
{"formula": "PdPt7Bi2As2", "space_group": "I4/mmm", "property": "Bader charges", "method": {"name": "r²SCAN, with Bader's analysis of the density", "program": "our DFT code", "known_error": "In our tests on over 100 crystals, our DFT code's and VASP's mean charges of an element differed by 0.01 e in the median, and by about 0.3 e at most, in perchlorates, where our DFT code's match a calculation with all the electrons."}, "notes": ["Sites are numbered by element in the order of the structure's list, and are given only where an element's atoms differ by 0.05 e or more.", "A Bader charge is not an oxidation state: in a salt it's usually smaller, and in an alloy it also counts how the atoms share the space.", "Our own script averages the atoms' charges, and gives any maximum of the density on a bond between two like atoms of a non-metal or metalloid to those atoms.", "Electrons between the atoms, as in an electride, count as an atom's unless the density has a maximum there.", "The values leave out spin–orbit coupling."], "values": {"mean_charges_e": {"Pd": 0.19, "Pt": -0.35, "Bi": 0.69, "As": 0.42}, "charges_of_unlike_sites_e": {"Pt1": -0.2, "Pt2": -0.73, "Pt3": -0.19}, "mean_basin_volumes_Å3": {"Pd": 14.0, "Pt": 19.6, "Bi": 23.9, "As": 18.0}}, "structure": {"cell": {"a": 3.946, "c": 30.204}, "sites": [["Pd", "2a", 0, 0, 0], ["Pt", "2b", 0, 0, 0.5], ["Pt", "4e", 0, 0, 0.3038], ["Pt", "8g", 0, 0.5, 0.0673], ["Bi", "4e", 0, 0, 0.2111], ["As", "4e", 0, 0, 0.3841]], "relaxed_in": "r²SCAN", "starting_structure": "a calculated one from the Alexandria database"}, "ground_state": {"method": "r²SCAN", "program": "our DFT code", "energy_above_hull_meV_per_atom": 10, "magnetic_order": "none"}, "run_times": {"this_property": ["Our DFT code, r²SCAN single point with Bader charges (12 atoms, 400 k-points): 38 s on 4 vCPUs (AMD EPYC)."]}}